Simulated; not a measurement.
{"formula": "NaLaMgTeO6", "space_group": "P2_1/m", "property": "point defect", "of": {"defect": "O vacancy", "site": ["O", "2e", 0.8069, 0.25, 0.9931]}, "method": {"name": "DD-RSH-CAM supercell at one k-point, with the atoms held where r²SCAN left them after a search in PBEsol, and corrected for its size", "program": "VASP 6.6.1, with our DFT code for the band gap and the permittivities, and pydefect 0.10.1 for the correction", "known_error": "Seven anion vacancies' levels were 0.2 eV from measured ones on average."}, "notes": ["VASP then ran DD-RSH-CAM on three of the defect's structures and on the perfect cell, with the atoms held. Those are the states that were stable in r²SCAN or might become so, and the hybrid hasn't tested any other charge. The valence-band top is the perfect cell's highest level, moved by r²SCAN's step from its k-point to the true top, and the gap of 6.5 eV is DD-RSH-CAM's by our DFT code. These values leave out spin–orbit coupling, which hardly changes the ground state's gap. DD-RSH-CAM's share of exact exchange falls from 100% at short range to 28% at long range, which is the inverse of the crystal's electronic permittivity, and is half way between at 0.3 Å.", "In our tests on nine oxides of Zn, Cd or main-group metals, DD-RSH-CAM's gap was always wider than the measured one, by 0.7 eV on average. So this gap may be too wide, and levels may lie nearer one edge or both than is given.", "The remaining notes are on the crystal's structure and ground state.", "The gap in r²SCAN is typically 20 to 30% too narrow, by our tests."], "caution": "Some of these results are doubtful; see the notes after them.", "structure": {"cell": {"a": 5.569, "b": 5.542, "c": 7.86, "beta": 90.29}, "sites": [["Na", "2e", 0.2364, 0.25, 0.4993], ["La", "2e", 0.2451, 0.25, 0.0012], ["Mg", "2e", 0.7484, 0.25, 0.2682], ["Te", "2e", 0.7445, 0.25, 0.7434], ["O", "2e", 0.6695, 0.25, 0.5132], ["O", "2e", 0.8069, 0.25, 0.9931], ["O", "4f", 0.0162, 0.5051, 0.2662], ["O", "4f", 0.4951, 0.509, 0.2008]], "relaxed_in": "r²SCAN", "starting_structure": "a calculated one from the Materials Project"}, "values": {"host_band_gap_eV": 6.49, "stable_charges": [2, 0], "further_charges_may_be_stable": true, "transition_levels": [{"charges": "+2/0", "above_valence_band_eV": 4.03, "below_conduction_band_eV": 2.46}]}, "ground_state": {"method": "r²SCAN", "program": "our DFT code", "energy_above_hull_meV_per_atom": 0, "magnetic_order": "none"}, "notes_on_the_results": {"notes": ["By its imaginary polar vibration the perfect crystal would distort at 0 K, and these numbers are for the undistorted form.", "Charges from +2 to 0 were calculated, in a supercell of 80 atoms whose images lie 11.1 Å apart. There, at one mean-value k-point, away from Γ, VASP relaxed nine defect structures with PBEsol, and then, with r²SCAN, the best at each charge that the defect held. A relaxation stops, often at its first step in the second functional, once it is predicted to gain under 4 meV more in the first or 8 meV in the second, and that gain is counted. One that runs out of steps may have up to 50 meV left. The size correction (after Kumagai and Oba) uses a static permittivity taken as 14 to 69 by axis. In our DFT code's perturbation theory with r²SCAN a polar vibration is imaginary, at 55i cm⁻¹, so the crystal has no static permittivity of its own, and that vibration is taken as real and very soft. Of three sites it is on the one that is lowest at a charge of +2, by 0.29 and 0.54 eV in PBEsol. Its other charges were started only there, and on another site its levels may differ. Of the four sites that O has, only three were calculated.", "As the Fermi level rises through the gap, the defect's charge goes from +2 to 0. (+2/0) lies 4.03 eV above the valence-band top and 2.46 eV below the conduction-band bottom. It takes more than one electron at once, but there the charge +1 lies 0.09 eV higher, so near that a negative U isn't shown. No negative state was found to be stable in the gap.", "Counting from the valence-band top, the study from r²SCAN's energies, in HSE06's gap of 4.7 eV, has (+2/0) at 2.73 eV. That puts (+2/0) 1.99 eV below HSE06's conduction-band bottom.", "At a charge of +2, its nearest Te (at first 1.99 Å away) moves about 0.1 Å outwards, and its nearest Mg (at first 2.19 Å away) moves about 0.15 Å outwards. At a charge of 0, its nearest Te (at first 1.99 Å away) moves about 0.2 Å inwards, and its nearest Mg (at first 2.19 Å away) moves about 0.1 Å outwards.", "At a charge of 0, DD-RSH-CAM leaves a force of 1.1 eV/Å, net of any in the perfect cell, on an atom, so that state might gain up to some tenths of an eV by relaxing.", "No run was made at a negative charge, since the search stops where PBEsol shows no level of the defect's own for more electrons, so such a state isn't ruled out."]}, "run_times": {"this_property": ["Our DFT code, r²SCAN DFPT permittivity and Born charges with their ground state (20 atoms, 36 k-points, further k-points of its own for the field's response): 30 s on 16 vCPUs (AMD EPYC).", "Our DFT code, RPA@r²SCAN dielectric matrix at one q-point with its ground state (20 atoms, 2 k-points, 1,012 empty bands, 150 eV screening cutoff): 21 s on 16 vCPUs (AMD EPYC).", "Our DFT code, DD-RSH-CAM single point (20 atoms, 24 k-points): 53 s on 16 vCPUs (AMD EPYC).", "Our DFT code, DD-RSH-CAM's screened stand-in single point with band energies (20 atoms, 24 k-points, bands at 2 k-points): 60 s on 16 vCPUs (AMD EPYC).", "Our DFT code, r²SCAN single point (20 atoms, 36 k-points): 9 s on 4 vCPUs (AMD EPYC).", "Our DFT code, HSE06 single point with band energies (20 atoms, 24 k-points, bands at 2 k-points): 61 s on 16 vCPUs (AMD EPYC).", "Our DFT code, r²SCAN single point with band energies (20 atoms, 72 k-points, bands at 4 k-points): 19 s on 4 vCPUs (AMD EPYC).", "Our DFT code, r²SCAN DFPT Γ-point phonons, permittivity and Born charges with their ground state (20 atoms, 36 k-points, further k-points of its own for the field's response): 44 s on 16 vCPUs (AMD EPYC).", "pydefect, finite-size charge corrections, 10 runs: 2 s each on 4 vCPUs, summing to 20 s.", "Its runs, timed or not, include those on the perfect crystal, and the semilocal search for the defect's structures."]}}